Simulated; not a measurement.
{"formula": "BaMnV2O8", "space_group": "C2/m", "property": "electric field gradients and quadrupole couplings", "method": {"name": "r²SCAN+U (U = 1.7 eV on Mn and 1 eV on V)", "program": "dft", "known_error": "In our tests on 74 crystals, none a known magnet or with a U, 83 quadrupole couplings lay typically 10% from the measured ones, but small ones can be far off, and in four salts with nearly degenerate d orbitals Fe's Mössbauer splittings were mostly 1.6 to 3 times too large."}, "notes": ["The gradients are for atoms at rest. Vzz is the tensor's principal value of largest size. A coupling is the size of eQVzz/h, for the isotope's tabulated quadrupole moment Q (Stone, IAEA, INDC(NDS)-0833, 2021). A site's number counts its element's sites in the structure's order.", "The gradients are those of the magnetic state, whose order, uneven filling of the orbitals or slight distortion can give a site a gradient or an asymmetry that the structure's symmetry forbids. Where it makes a site's atoms differ, the largest is given. An NQR line leaves out the hyperfine field of that order, which would split it.", "The remaining notes are on the crystal's structure and ground state.", "In our tests on oxides, the gap in r²SCAN with a U missed measured ones by 0.5 eV on average, and was about as often too wide as too narrow.", "r²SCAN+U can choose the wrong magnetic order, or give one to a crystal that really has none."], "caution": "The crystal's structure or ground state is in some doubt; see the notes after the results.", "structure": {"cell": {"a": 8.49, "b": 5.486, "c": 7.532, "beta": 94.38}, "sites": [["Ba", "2a", 0, 0, 0], ["Mn", "2c", 0, 0, 0.5], ["V", "4i", 0.3724, 0, 0.6981], ["O", "4i", 0.2191, 0, 0.5411], ["O", "4i", 0.3159, 0, 0.9039], ["O", "8j", 0.0125, 0.2382, 0.3203]], "relaxed_in": "r²SCAN+U (U = 1.7 eV on Mn and 1 eV on V)", "starting_structure": "a calculated one, made by putting other elements into a structure from the Materials Project or the Crystallography Open Database and relaxing it with the learned potential PET-OMat"}, "values": {"sites": {"Ba": {"Vzz_1e21_V_per_m2": -16.6, "asymmetry": 0.07, "isotope": "137Ba", "quadrupole_coupling_size_MHz": 94.5, "highest_NQR_line_MHz": 47.3}, "Mn": {"Vzz_1e21_V_per_m2": -0.88, "asymmetry": 0.53, "isotope": "55Mn", "quadrupole_coupling_size_MHz": 7.0, "highest_NQR_line_MHz": 2.0}, "V": {"Vzz_1e21_V_per_m2": 0.63, "asymmetry": 0.44, "Vzz_axis": "at 50° to its shortest bond (to O)", "isotope": "51V", "quadrupole_coupling_size_MHz": 0.795, "highest_NQR_line_MHz": 0.167}, "O1": {"Vzz_1e21_V_per_m2": 5.51, "asymmetry": 0.16, "isotope": "17O", "quadrupole_coupling_size_MHz": 3.41, "highest_NQR_line_MHz": 1.02}, "O2": {"Vzz_1e21_V_per_m2": 0.52, "asymmetry": 0.53, "isotope": "17O", "quadrupole_coupling_size_MHz": 0.323, "highest_NQR_line_MHz": 0.092}, "O3": {"Vzz_1e21_V_per_m2": 6.55, "asymmetry": 0.25, "isotope": "17O", "quadrupole_coupling_size_MHz": 4.06, "highest_NQR_line_MHz": 1.2}}}, "ground_state": {"method": "r²SCAN+U", "program": "dft", "energy_above_hull_meV_per_atom": 0, "magnetic_order": "ferromagnetic", "kind_of_order_is_decided_in_this_method": false}, "notes_on_the_results": {"notes": ["By Löwdin's projections, V's d orbitals hold 3.24 electrons, and dxy + dx²−y² − (dxz + dyz)/2 − dz² is −0.02, with z along the axis of Vzz. These counts move charge from anions to cations, so they compare only between sites with like neighbours, and to about 0.03 electron. A positive imbalance makes Vzz more positive, but uneven p orbitals, which aren't counted, often outweigh it.", "The remaining notes are on the crystal's structure and ground state.", "The magnetic order is undecided, since the lowest states are too close to rank with confidence.", "The gap depends on the order: in r²SCAN+U and on the same k-points, another state, with opposed spins and no net moment, has a gap that is 0.08 eV wider."]}, "run_times": {"this_property": ["r²SCAN+U single point with electric field gradients (12 atoms, 256 k-points, spin-polarised): 24 s on 16 vCPUs (AMD EPYC).", "r²SCAN+U single point (12 atoms, 256 k-points, spin-polarised): 24 s on 16 vCPUs (AMD EPYC).", "Together these used 13 vCPU-minutes."]}}